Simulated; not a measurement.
{"formula": "YRhCu2", "space_group": "I4/mmm", "property": "Bader charges", "method": {"name": "r²SCAN, with Bader's analysis of the density", "program": "our DFT code", "known_error": "In our tests on over 100 crystals, our DFT code's and VASP's mean charges of an element differed by 0.01 e in the median, and by about 0.3 e at most, in perchlorates, where our DFT code's match a calculation with all the electrons."}, "notes": ["A Bader charge is not an oxidation state: in a salt it's usually smaller, and in an alloy it also counts how the atoms share the space.", "Our own script averages the atoms' charges, and gives any maximum of the density on a bond between two like atoms of a non-metal or metalloid to those atoms.", "Electrons between the atoms, as in an electride, count as an atom's unless the density has a maximum there."], "structure": {"cell": {"a": 3.857, "c": 8.388}, "sites": [["Y", "2a", 0, 0, 0], ["Rh", "2b", 0, 0, 0.5], ["Cu", "4d", 0, 0.5, 0.25]], "relaxed_in": "r²SCAN", "starting_structure": "a calculated one from the Alexandria database"}, "values": {"mean_charges_e": {"Y": 1.58, "Rh": -0.99, "Cu": -0.3}, "mean_basin_volumes_Å3": {"Y": 13.2, "Rh": 19.8, "Cu": 14.7}}, "ground_state": {"method": "r²SCAN", "program": "our DFT code", "energy_above_hull_meV_per_atom": 112, "magnetic_order": "none"}, "run_times": {"this_property": ["Our DFT code, r²SCAN single point with Bader charges (4 atoms, 3,456 k-points): 21 s on 4 vCPUs (Intel Xeon)."]}}